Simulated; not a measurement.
{"material": "amorphous SiO₂/largely crystalline HfO₂ with an oxide layer of 75% Al and 25% La", "family": "dipole layers between amorphous silica and largely crystalline hafnia", "design": {"dopant": "Al", "codopant": "La", "share": 25}, "added_cations_1e14_per_cm2": {"Al": 5.44, "La": 1.81}, "method": "Learned potentials made this structure. NEP89 quenched the two films, and PET-MAD relaxed them, and then, with every mass set to 25 u, melted the middle of the stack at 5000 K, held it at 3200 K for 4.5 ps, cooled it to 1400 K in 9 ps and then to 100 K, and relaxed it. r²SCAN at 500 eV (PAW, Γ point, dipole correction) then relaxed it for up to 12 steps, towards 0.12 eV/Å. Atoms tagged 0 stayed where the potentials put them, and those tagged 2 moved as one body. The undoped stacks' and crystalline oxides' values were calculated beforehand in the DFT code, with the same PAW files. A threshold shift is the vacuum step of a blank, which is the same stack with a layer of HfO₂, less this stack's.", "check_against_measurements": "This method missed its check: for six elements, differences between mean shifts were 0.32 V off, where 0.25 was allowed and predicting no change gives 0.44. That supports a large change's direction, and not its size. The other quantities are unchecked. Measured with Al alone, in other stacks: +40 mV for each 10¹⁴/cm² (Suarez-Segovia et al., IEEE Electron Device Letters), and +0.12 V for 0.56 nm of its oxide (Zheng et al., IEEE Transactions on Electron Devices, 2022).", "limits": "There is no silicon channel, gate metal or fixed charge, and the layer was put at the interface by hand. The potentials have no explicit long-range electrostatics. PET-MAD's energies favour large dipoles more than r²SCAN's do, so it probably exaggerates differences between layers. The slab's free faces can set its gap. The melt's height is fixed by an assumed volume for each oxide, which the added thickness mostly repeats.", "note": "This is one small glass. Its step scatters from glass to glass by 0.6 to 1.2 V, depending on the layer, so only the mean of many is a prediction. A state's shares are as the DFT code divides it among the atoms, and another division would give other shares.", "zero_of_the_shifts": "The blank only adds HfO₂ to HfO₂, which should shift nothing, yet its vacuum step lies 0.26 ± 0.05 V from that of the stack with no layer, for an unknown cause. So the zero of these shifts is unsure by about that much, and those from the blank were mostly more negative than the measured ones. This layer's mean shift is negative from the blank and positive from the stack with no layer, so the calculation doesn't show which way it moves a threshold.", "threshold_shift_of_all_cells_V": {"mean": -0.22, "standard_error": 0.081, "cells": 126, "mean_from_the_stack_with_no_layer": 0.052}, "r2SCAN": {"vacuum_step_hafnia_less_silica_eV": -1.241, "slab_gap_eV": 4.524, "highest_filled_state_shares": {"O": 0.95, "Si": 0.0, "Hf": 0.05, "Al": 0.0, "La": 0.0}, "lowest_empty_state_shares": {"O": 0.43, "Si": 0.01, "Hf": 0.53, "Al": 0.01, "La": 0.02}, "threshold_shift_V": -0.762, "largest_force_left_eV_per_angstrom": 1.035, "dopants": {"Al": {"effective_coordination_number": 3.88, "oxygen_bond_angstrom": 1.768, "share_of_its_oxygens_on_Si": 0.64, "share_of_its_oxygens_on_Hf": 0.45}, "La": {"effective_coordination_number": 5.4, "oxygen_bond_angstrom": 2.416, "share_of_its_oxygens_on_Si": 0.64, "share_of_its_oxygens_on_Hf": 0.36}}, "Si_O_Si_bridges": 41, "oxygens_on_one_Si": 15, "O_O_bonds": 0}, "structure_from_the_learned_potentials": {"cell_angstrom": [10.5, 10.5, 30.0], "elements": "O O Si O Si Si Si O O O O Si O O O O O O O Si O Si O Si O Si Si O O Si O Si O O O O O Si O O Si O Si Si O O Si O O O O Si Si O O O Si O Si O O O O O O O O Si O Si Si O Hf O O Hf O Hf O O Hf O Hf O O O O O Hf Hf O O Hf O O O O Hf O O Hf O O O O O O O Hf Hf O O O O Hf O Hf O Hf Hf O O Hf Hf Hf O O Hf O O Hf O Hf O O O O Hf O Hf O O O O O Al O O O O La Al O Al Al La O O O O O O Al Al", "tags": "01110001101101101001010101101101101111000100010111111011000110001001110122111111122221211221121121211211112212212122222112221121222221112211212111111111111111111111", "positions_angstrom": [[1.367, 3.552, 9.501], [3.198, 5.282, 10.89], [6.796, 5.038, 10.022], [4.479, 1.448, 13.682], [2.68, 0.043, 7.706], [1.785, 3.06, 8.005], [7.221, 2.867, 6.39], [5.909, 8.9, 14.514], [8.938, 9.82, 11.477], [1.906, 1.447, 7.938], [6.373, 0.028, 11.982], [1.833, 9.9, 13.428], [5.672, 4.278, 9.093], [2.966, 8.865, 13.895], [8.735, 5.019, 16.762], [3.459, 10.0, 9.052], [6.671, 0.849, 14.599], [0.466, 3.497, 7.08], [2.461, 7.602, 9.032], [5.264, 4.366, 16.107], [6.526, 1.433, 5.989], [4.33, 6.341, 11.404], [8.234, 2.994, 7.742], [7.622, 0.014, 10.854], [9.153, 5.465, 7.012], [7.731, 5.833, 15.697], [6.056, 1.149, 13.14], [6.089, 9.77, 7.223], [7.918, 1.57, 10.569], [6.538, 10.002, 15.526], [8.081, 5.749, 9.331], [10.238, 8.874, 11.201], [0.978, 4.422, 11.974], [5.876, 3.805, 6.603], [2.841, 1.509, 15.966], [9.877, 7.334, 11.311], [5.823, 6.03, 10.903], [2.11, 4.01, 10.882], [10.291, 7.312, 8.325], [7.688, 7.738, 7.8], [4.943, 3.433, 7.914], [0.723, 9.095, 12.535], [8.811, 6.591, 8.133], [9.366, 3.856, 6.86], [3.839, 0.305, 6.558], [3.9, 7.897, 11.117], [5.399, 0.698, 6.955], [2.825, 2.59, 11.259], [10.125, 3.94, 18.845], [1.626, 2.464, 13.835], [7.037, 7.07, 16.526], [3.475, 5.094, 13.864], [7.973, 2.734, 11.7], [5.242, 8.067, 9.013], [7.641, 4.146, 11.047], [3.686, 3.715, 13.138], [3.756, 8.474, 9.584], [8.5, 3.417, 5.47], [6.584, 8.789, 8.39], [2.51, 0.557, 12.541], [4.396, 6.347, 13.118], [1.533, 9.385, 7.41], [3.312, 3.668, 7.703], [7.314, 9.8, 9.439], [0.265, 2.376, 16.106], [0.505, 9.265, 9.802], [5.182, 1.82, 8.145], [1.388, 1.581, 15.304], [6.665, 2.537, 12.665], [3.035, 2.122, 12.817], [1.046, 8.33, 8.588], [1.029, 0.094, 14.706], [8.416, 9.614, 22.995], [4.918, 0.55, 24.522], [8.409, 6.802, 20.653], [3.157, 2.816, 20.482], [10.307, 1.047, 19.027], [6.618, 2.505, 20.355], [8.461, 9.348, 20.91], [4.976, 9.38, 20.73], [10.216, 2.65, 20.389], [10.164, 5.482, 22.714], [1.412, 4.363, 22.999], [3.166, 0.226, 22.711], [3.165, 5.474, 22.704], [1.309, 9.342, 20.815], [10.166, 0.232, 22.703], [1.185, 4.998, 16.945], [8.502, 0.062, 19.304], [6.666, 6.95, 24.096], [1.414, 0.548, 24.524], [4.721, 8.266, 18.4], [6.603, 7.915, 20.38], [1.412, 2.99, 24.473], [1.625, 1.579, 20.464], [6.704, 3.935, 18.995], [4.911, 2.992, 24.477], [2.264, 6.559, 16.238], [3.164, 2.948, 22.517], [0.772, 7.628, 15.661], [5.124, 10.295, 18.809], [8.413, 5.802, 24.53], [1.472, 6.839, 20.49], [1.333, 4.095, 20.838], [10.043, 6.506, 18.769], [2.134, 5.906, 14.158], [10.165, 8.205, 22.516], [6.665, 8.203, 22.512], [5.045, 5.182, 19.378], [10.166, 6.952, 24.101], [4.915, 5.801, 24.518], [4.984, 3.917, 20.944], [10.166, 2.956, 22.516], [8.437, 1.574, 20.685], [3.166, 6.947, 24.092], [3.165, 8.2, 22.508], [10.167, 1.698, 24.097], [6.667, 0.231, 22.705], [6.666, 1.696, 24.101], [1.301, 5.326, 19.076], [4.653, 1.57, 19.951], [8.417, 0.549, 24.523], [1.415, 9.614, 22.994], [3.166, 1.697, 24.101], [8.416, 5.258, 19.224], [5.068, 5.408, 17.349], [8.415, 8.244, 24.469], [3.124, 8.114, 20.005], [4.915, 8.242, 24.466], [8.417, 2.99, 24.471], [4.915, 4.359, 22.998], [6.666, 5.478, 22.707], [8.416, 4.366, 23.001], [8.61, 6.661, 14.651], [6.673, 6.426, 18.979], [8.486, 4.085, 20.865], [1.418, 8.242, 24.467], [4.917, 9.613, 22.995], [2.888, 9.982, 18.922], [10.166, 7.88, 20.408], [1.418, 5.801, 24.525], [4.67, 6.763, 20.545], [6.66, 2.952, 22.52], [10.223, 4.446, 14.494], [4.17, 7.377, 15.861], [0.186, 3.411, 13.192], [3.183, 4.265, 19.056], [6.789, 1.106, 18.841], [6.532, 4.846, 15.21], [2.514, 6.892, 18.253], [9.354, 8.125, 16.784], [10.301, 4.103, 16.237], [5.274, 0.027, 16.547], [1.293, 0.089, 19.527], [4.537, 1.441, 15.674], [0.008, 6.599, 13.362], [9.346, 2.62, 12.493], [5.281, 2.82, 16.389], [10.05, 9.135, 18.796], [6.991, 9.168, 18.851], [7.92, 9.784, 16.265], [3.87, 4.8, 15.393], [4.424, 8.055, 14.271], [5.411, 7.21, 17.177]]}, "structure_after_r2SCAN": {"cell_angstrom": [10.5, 10.5, 30.0], "elements": "O O Si O Si Si Si O O O O Si O O O O O O O Si O Si O Si O Si Si O O Si O Si O O O O O Si O O Si O Si Si O O Si O O O O Si Si O O O Si O Si O O O O O O O O Si O Si Si O Hf O O Hf O Hf O O Hf O Hf O O O O O Hf Hf O O Hf O O O O Hf O O Hf O O O O O O O Hf Hf O O O O Hf O Hf O Hf Hf O O Hf Hf Hf O O Hf O O Hf O Hf O O O O Hf O Hf O O O O O Al O O O O La Al O Al Al La O O O O O O Al Al", "tags": "01110001101101101001010101101101101111000100010111111011000110001001110122111111122221211221121121211211112212212122222112221121222221112211212111111111111111111111", "positions_angstrom": [[1.367, 3.552, 9.501], [3.301, 5.239, 10.711], [6.826, 4.983, 10.027], [4.598, 1.468, 13.126], [2.68, 0.043, 7.706], [1.785, 3.06, 8.005], [7.221, 2.867, 6.39], [6.025, 8.505, 14.511], [9.032, 9.671, 11.488], [1.906, 1.447, 7.938], [6.534, -0.128, 12.0], [2.016, 9.731, 13.306], [5.672, 4.278, 9.093], [3.146, 8.717, 13.849], [9.128, 4.691, 16.86], [3.459, 10.0, 9.052], [6.208, 0.532, 14.69], [0.466, 3.497, 7.08], [2.461, 7.602, 9.032], [5.587, 3.947, 16.13], [6.526, 1.433, 5.989], [4.379, 6.279, 11.352], [8.234, 2.994, 7.742], [7.744, -0.092, 10.863], [9.153, 5.465, 7.012], [8.055, 5.395, 15.772], [6.121, 1.028, 13.065], [6.089, 9.77, 7.223], [8.038, 1.464, 10.584], [6.659, 9.575, 15.512], [8.081, 5.749, 9.331], [10.33, 8.73, 11.21], [1.197, 4.388, 12.011], [5.876, 3.805, 6.603], [3.22, 1.068, 15.744], [9.998, 7.181, 11.336], [5.899, 6.013, 10.908], [2.237, 3.959, 10.829], [10.291, 7.312, 8.325], [7.688, 7.738, 7.8], [4.943, 3.433, 7.914], [0.876, 8.879, 12.5], [8.811, 6.591, 8.133], [9.366, 3.856, 6.86], [3.839, 0.305, 6.558], [3.916, 7.835, 11.098], [5.399, 0.698, 6.955], [2.875, 2.455, 11.028], [10.64, 3.376, 18.954], [1.874, 2.261, 13.75], [7.227, 6.617, 16.536], [3.672, 4.888, 13.846], [8.169, 2.638, 11.692], [5.242, 8.067, 9.013], [7.564, 3.986, 11.046], [3.665, 3.688, 12.83], [3.756, 8.474, 9.584], [8.5, 3.417, 5.47], [6.584, 8.789, 8.39], [2.573, 0.376, 12.335], [4.448, 6.237, 13.074], [1.533, 9.385, 7.41], [3.312, 3.668, 7.703], [7.314, 9.8, 9.439], [0.69, 2.09, 16.129], [0.505, 9.265, 9.802], [5.182, 1.82, 8.145], [1.729, 1.321, 15.191], [7.145, 2.267, 12.928], [3.174, 1.963, 12.56], [1.046, 8.33, 8.588], [1.214, -0.098, 14.584], [8.938, 9.024, 23.12], [5.44, -0.04, 24.647], [8.908, 6.237, 20.788], [3.694, 2.346, 20.599], [10.873, 0.434, 19.226], [7.138, 1.982, 20.485], [8.939, 8.773, 21.056], [5.54, 8.81, 20.853], [10.745, 2.113, 20.52], [10.685, 4.892, 22.838], [1.933, 3.773, 23.124], [3.688, -0.364, 22.835], [3.686, 4.884, 22.829], [1.786, 8.788, 20.899], [10.688, -0.359, 22.827], [1.564, 4.632, 17.002], [9.019, -0.483, 19.521], [7.187, 6.36, 24.22], [1.935, -0.042, 24.648], [5.192, 7.751, 18.505], [7.128, 7.342, 20.47], [1.933, 2.4, 24.598], [2.179, 1.08, 20.656], [7.218, 3.371, 19.079], [5.432, 2.402, 24.602], [2.399, 6.335, 16.368], [3.685, 2.358, 22.642], [0.896, 7.384, 15.854], [5.626, 9.77, 18.988], [8.934, 5.212, 24.654], [1.997, 6.279, 20.616], [1.848, 3.564, 20.949], [10.561, 5.933, 18.94], [2.357, 5.668, 14.364], [10.686, 7.615, 22.641], [7.186, 7.613, 22.637], [5.586, 4.644, 19.402], [10.687, 6.362, 24.226], [5.437, 5.21, 24.643], [5.506, 3.414, 21.037], [10.688, 2.365, 22.64], [8.964, 1.048, 20.839], [3.687, 6.357, 24.216], [3.687, 7.609, 22.633], [10.688, 1.108, 24.222], [7.188, -0.359, 22.83], [7.188, 1.106, 24.225], [1.805, 4.801, 19.172], [5.161, 1.053, 20.09], [8.938, -0.042, 24.648], [1.936, 9.023, 23.119], [3.687, 1.107, 24.226], [8.939, 4.712, 19.339], [5.357, 4.992, 17.373], [8.936, 7.654, 24.593], [3.628, 7.544, 20.111], [5.436, 7.652, 24.591], [8.939, 2.4, 24.595], [5.436, 3.769, 23.123], [7.188, 4.888, 22.832], [8.937, 3.775, 23.125], [8.84, 6.285, 14.704], [7.216, 5.869, 19.059], [8.999, 3.522, 20.983], [1.939, 7.652, 24.592], [5.438, 9.023, 23.119], [3.449, 9.497, 19.107], [10.661, 7.317, 20.508], [1.939, 5.211, 24.649], [5.176, 6.202, 20.588], [7.182, 2.362, 22.644], [10.51, 4.181, 14.541], [4.313, 7.062, 15.875], [0.455, 3.265, 13.161], [3.688, 3.758, 19.136], [7.304, 0.544, 19.019], [6.966, 4.276, 15.329], [2.936, 6.461, 18.357], [9.397, 7.77, 16.928], [10.673, 3.793, 16.252], [5.61, -0.48, 16.796], [1.911, -0.378, 19.738], [4.937, 1.003, 15.955], [0.194, 6.427, 13.406], [9.642, 2.641, 12.28], [5.498, 2.447, 16.644], [10.343, 8.512, 18.884], [7.555, 8.6, 18.905], [8.162, 9.456, 15.945], [4.343, 4.38, 15.218], [4.496, 7.753, 14.253], [5.579, 6.773, 17.128]]}, "run_times": ["melt and quench of 2 cells with the learned potential PET-MAD, 64 runs (164 atoms): 3,128 to 5,920 s each on 4 vCPUs (AMD EPYC).", "r²SCAN relaxation, 128 runs (164 atoms): 128 to 1,549 s each on 16 vCPUs (AMD EPYC, Intel Xeon).", "HSE06 single point, 4 runs (164 atoms): 584 to 747 s each on 16 vCPUs (Intel Xeon)."]}